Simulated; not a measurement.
{"formula": "Ag2Cr2TiSe6", "space_group": "P-31m", "property": "effective masses", "method": {"name": "r²SCAN without spin–orbit coupling or phonons, as the bare bands' conductivity masses, averaged over each edge's carriers at 300 K", "program": "The DFT code and BoltzTraP2 26.3.1", "known_error": "We have no test on magnets, whose masses depend strongly on the functional."}, "notes": ["A carrier's mass is the harmonic mean over directions.", "The distance to the next band is the least at one k-point, among the states within 0.1 eV of the edge.", "Spin–orbit coupling splits a degenerate valence top, and can make the holes' density-of-states mass lighter.", "The moments are held in their order, which a real crystal may have lost at 300 K. Another order, even of nearly the same energy, can halve or double a heavy mass.", "The remaining notes are on the crystal's structure and ground state.", "r²SCAN can choose the wrong magnetic order, or give one to a crystal that really has none."], "caution": "Some of these results are doubtful; see the notes after them.", "values": {"electron_mass_mₑ": 1.8, "electron_masses_by_direction_mₑ": {"in the ab plane": 1.3, "along c": 6.7}, "electron_density_of_states_mass_mₑ": 5.4, "effective_density_of_conduction_states_at_300_K_per_cm3": 3.1e+20, "distance_to_the_next_conduction_band_of_its_spin_eV": 0.02, "hole_mass_mₑ": 0.42, "hole_masses_by_direction_mₑ": {"in the ab plane": 0.33, "along c": 0.95}, "hole_density_of_states_mass_mₑ": 0.77, "effective_density_of_valence_states_at_300_K_per_cm3": 1.7e+19, "distance_to_the_next_valence_band_of_its_spin_eV": 0.0}, "structure": {"cell": {"a": 6.365, "c": 6.62}, "sites": [["Ag", "2c", "1/3", "2/3", 0], ["Cr", "2d", "1/3", "2/3", 0.5], ["Ti", "1b", 0, 0, 0.5], ["Se", "6k", 0.3323, 0, 0.2826]], "relaxed_in": "r²SCAN", "starting_structure": "a calculated one from the Alexandria database"}, "ground_state": {"method": "r²SCAN", "program": "dft", "energy_above_hull_meV_per_atom": 15, "magnetic_order": "antiferromagnetic"}, "notes_on_the_results": {"notes": ["Two bands of one spin meet at the valence top, to within 5 meV.", "The gap of these bands, 0.50 eV, is well under HSE06's, 0.97, but HSE06 can overstate the gaps of such compounds, so either may be the nearer.", "The real crystal may be a metal, without these band edges.", "The magnetic cell is twice as large as the crystal's primitive cell. That folds the bands, so the next band can be the same one, brought from another wavevector.", "The remaining notes are on the crystal's structure and ground state.", "The crystal's relaxation moved far from the starting structure.", "The crystal's relaxation began in space group C2/m with 11 atoms in the primitive cell, and ended within 0.03 Å of the higher symmetry of space group P-31m.", "Without a U, the gap in r²SCAN of a compound with moments on an open d shell can be several times too narrow."]}, "run_times": {"this_property": ["r²SCAN single point with band energies, 6 runs (22 atoms, 96 k-points, spin-polarised): from 42 s (bands at 39 k-points) to 3.2 min (bands at 320 k-points) on 16 vCPUs (AMD EPYC), summing to 12 min.", "BoltzTraP2, band interpolation and Boltzmann transport (22 atoms, 20 bands, 786 irreducible k-points): 25 s on 4 vCPUs (AMD EPYC).", "Together these used 3.3 vCPU-hours."]}}